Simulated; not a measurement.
{"formula": "Rb2Te3", "space_group": "Pnma", "property": "point defect", "of": {"defect": "Sb on Te's site", "site": ["Te", "4c", 0.376, 0.25, 0.1744]}, "method": {"name": "DD-RSH-CAM supercell at one k-point, with the atoms held where r²SCAN+rVV10 left them after a search in PBEsol, and corrected for its size", "program": "VASP 6.6.1, with our DFT code for the band gap and the permittivities, our DFT code for the search for higher spins, and pydefect 0.10.1 for the correction", "known_error": "Four deep acceptors' levels were 0.4 to 1.2 eV deeper than measured."}, "notes": ["VASP then ran DD-RSH-CAM on three of the defect's structures and on the perfect cell, with the atoms held. Those are the states that were stable in r²SCAN or might become so, and the hybrid hasn't tested any other charge. The valence-band top is the perfect cell's highest level, moved by r²SCAN's step from its k-point to the true top, and the gap of 1.6 eV is DD-RSH-CAM's by our DFT code. These values leave out spin–orbit coupling, which hardly changes the ground state's gap. DD-RSH-CAM's share of exact exchange falls from 100% at short range to 13% at long range, which is the inverse of the crystal's electronic permittivity, and is half way between at 0.4 Å.", "Only the nearest neighbours are listed, so longer bonds may be left out.", "The remaining notes are on the crystal's structure and ground state.", "Without spin–orbit coupling, a narrow gap in r²SCAN+rVV10 of a compound of Sb, Te, Hg or Tl can be too wide as well as too narrow."], "structure": {"cell": {"a": 16.203, "b": 10.618, "c": 4.646}, "sites": [["Rb", "8d", 0.1234, 0.0314, 0.2188], ["Te", "4c", 0.0139, 0.25, 0.7024], ["Te", "4c", 0.2413, 0.25, 0.7822], ["Te", "4c", 0.376, 0.25, 0.1744]], "relaxed_in": "r²SCAN+rVV10", "starting_structure": "a measured one from the Crystallography Open Database"}, "values": {"host_band_gap_eV": 1.63, "stable_charges": [1, 0, -1], "transition_levels": [{"charges": "+1/0", "above_valence_band_eV": null, "below_conduction_band_eV": null}, {"charges": "0/-1", "above_valence_band_eV": 1.09, "below_conduction_band_eV": 0.54}]}, "ground_state": {"method": "r²SCAN+rVV10", "program": "our DFT code", "energy_above_hull_meV_per_atom": 0, "magnetic_order": "none"}, "notes_on_the_results": {"notes": ["Charges from +1 to −1 were calculated, in a supercell of 60 atoms whose images lie 10.6 Å apart. There, at one mean-value k-point, away from Γ, VASP relaxed ten defect structures with PBEsol, and then, with r²SCAN+rVV10, the best at each charge that the defect held. A relaxation stops, often at its first step in the second functional, once it is predicted to gain under 4 meV more in the first or 8 meV in the second, and that gain is counted. One that runs out of steps may have up to 50 meV left. The size correction (after Kumagai and Oba) uses a static permittivity of 5.3 to 17.6 by axis. Of three sites it is on the one that is lowest at a charge of −1, by 0.45 and 0.46 eV in PBEsol. Its other charges were started only there, and on another site its levels may differ.", "As the Fermi level rises through the gap, the defect's charge goes from +1 to 0, then −1. (0/−1) lies 1.09 eV above the valence-band top and 0.54 eV below the conduction-band bottom.", "At a charge of −1, it has 3 Te at 2.91 to 3.55 Å, where Te had 3 Te at 2.84 to 3.57 Å. At a charge of 0, with one unpaired electron and 56% of the atoms' spin on one Sb, it has 2 Te at 2.85 Å, where Te had 2 Te at 2.84 Å. At a charge of +1, it has 2 Te at 2.81 Å, where Te had 2 Te at 2.84 Å.", "Where a closed shell's last filled and first empty orbitals lay close in energy and were at least partly localised, our DFT code relaxed it in r²SCAN+rVV10 both without spin and as a triplet. For the charge of +1, where they lay 0.18 eV apart, the triplet puts a hole into the valence band, and so isn't counted as a state of the defect; its total energy is 0.08 eV higher than the closed shell's. With the true, wider gap the defect might hold such a triplet, so the spin at +1 is unsure in r²SCAN+rVV10. For the charge of −1, where they lay 0.49 eV apart, the triplet lies 0.56 eV higher than the closed shell once the spread carriers have moved with the band edges (0.39 eV higher before). Our DFT code then ran DD-RSH-CAM on both spins, each held at its own structure in r²SCAN+rVV10. In DD-RSH-CAM the triplet at +1 puts a carrier into a band. At the closed shell's structure instead, the triplet puts a carrier into a band. In DD-RSH-CAM the triplet at −1 is 0.52 eV higher than the closed shell. At the closed shell's structure instead, the triplet puts a carrier into a band. No state with opposed spins and no net moment was sought.", "With two or more holes, this defect may have a lower structure than the search found, since the atoms around it can then bond or move in more ways than were tried. So the values that this is likeliest to change aren't given, and the others are for the structures that were found."]}, "run_times": {"this_property": ["Our DFT code, r²SCAN DFPT permittivity and Born charges with their ground state (20 atoms, 36 k-points, further k-points of its own for the field's response): 5.0 min on 16 vCPUs (AMD EPYC).", "Our DFT code, RPA@r²SCAN dielectric matrix at one q-point with its ground state (20 atoms, 2 k-points, 3,334 empty bands, 100 eV screening cutoff): 7.0 min on 16 vCPUs (Intel Xeon).", "Our DFT code, DD-RSH-CAM single point (20 atoms, 10 k-points): 94 s on 32 vCPUs (AMD EPYC).", "Our DFT code, DD-RSH-CAM's screened stand-in single point with band energies (20 atoms, 10 k-points, bands at 4 k-points): 3.2 min on 32 vCPUs (Intel Xeon).", "Our DFT code, r²SCAN single point, 2 runs (20 atoms): 14 s (16 k-points) and 23 s (48 k-points) on 4 vCPUs.", "Our DFT code, r²SCAN single point with band energies, 4 runs (20 atoms, 36 k-points): from 42 s (bands at 4 k-points) to 93 s (bands at 19 k-points) on 4 vCPUs, summing to 5.1 min.", "Our DFT code, HSE06 single point with band energies (20 atoms, 10 k-points, bands at 4 k-points): 2.5 min on 32 vCPUs (Intel Xeon).", "Our DFT code, r²SCAN single point with band energies (20 atoms, 30 k-points, bands at 4 k-points): 60 s on 4 vCPUs (Intel Xeon).", "Our DFT code, r²SCAN DFPT Γ-point phonons, permittivity and Born charges with their ground state (20 atoms, 36 k-points, 108-point k-mesh for the density and further k-points of its own for the field's response): 11 min on 16 vCPUs (Intel Xeon).", "pydefect, finite-size charge corrections, 18 runs: 2 to 4 s each on 4 vCPUs, summing to 53 s.", "Our DFT code, r²SCAN+rVV10 relaxation of a supercell's atoms, to compare its spins, 4 runs (60 atoms, 1 k-point): from 2.9 min (3 steps) to 26 min (spin-polarised, 12 steps) on 4 vCPUs (Intel Xeon), summing to 41 min.", "Our DFT code, DD-RSH-CAM single point of a supercell, to compare its spins, 6 runs (60 atoms, 1 k-point): from 3.8 min to 20 min (spin-polarised) on 4 vCPUs (Intel Xeon), summing to 57 min.", "Its runs, timed or not, include those on the perfect crystal, and the semilocal search for the defect's structures."]}}